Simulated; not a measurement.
{"formula": "Ba2AcNpO6", "space_group": "P2_1/c", "property": "Mössbauer parameters", "of": {"nucleus": "237Np"}, "method": {"name": "r²SCAN", "program": "dft", "known_error": "In our tests its isomer shifts missed 6 measured ones by 6 mm/s on average, of a range of 92."}, "notes": ["The parameters are for atoms at rest. They are calculated with harder PAW data than usual. Velocities are for the γ ray of 59.54 keV. They are calculated without the U, on the structure and in the magnetic order that r²SCAN+U gave. The coupling is eQVzz, for the ground level's tabulated quadrupole moment Q of +3886 mb (Stone, IAEA, INDC(NDS)-0833, 2021).", "The isomer shift is against NpAl₂, from the density at the nucleus by a straight line that is fitted to the measured shifts of 6 sites. So few sites, of which only one is in a metal, make the known error itself unsure. The one of Np(VI) was missed by 16 mm/s when it was left out of the fit. We haven't compared this nucleus's calculated couplings with measured ones.", "Spin–orbit coupling is left out, which can move the gradients at and beside Np. In our tests it moved some heavy elements' by next to nothing, and Bi's in Bi₂Se₃ by over half.", "The gradients are those of the magnetic state, whose order, uneven filling of the orbitals or slight distortion can give a site a gradient or an asymmetry that the structure's symmetry forbids.", "The remaining notes are on the crystal's structure and ground state.", "The ground state's moments on neptunium are the spins alone, without the orbital moments that spin–orbit coupling brings. The real moments on neptunium, and their order, may be quite different, or they may vanish.", "With spin–orbit coupling a gap in r²SCAN+U is usually too narrow, so it needn't be nearer the real one than the gap without.", "r²SCAN+U can choose the wrong magnetic order, or give one to a crystal that really has none."], "caution": "The crystal's structure or ground state is in some doubt; see the notes after the results.", "values": {"sites": {"Np": {"isomer_shift_mm_per_s": -38, "quadrupole_coupling_mm_per_s": null}}}, "structure": {"cell": {"a": 6.328, "b": 6.379, "c": 10.93, "beta": 124.83}, "sites": [["Ba", "4e", 0.2569, 0.0344, 0.7494], ["Ac", "2a", 0, 0, 0], ["Np", "2d", 0.5, 0, 0.5], ["O", "4e", 0.1735, 0.0347, 0.2685], ["O", "4e", 0.2718, 0.6888, 0.0444], ["O", "4e", 0.3642, 0.227, 0.0539]], "relaxed_in": "r²SCAN+U (U = 1 eV on Np)", "starting_structure": "a calculated one from the Alexandria database"}, "ground_state": {"method": "r²SCAN+U", "program": "dft", "energy_above_hull_meV_per_atom": 7, "magnetic_order": "antiferromagnetic"}, "notes_on_the_results": {"notes": ["At Np the calculation gives a quadrupole coupling eQVzz of −13.87 mm/s, from Vzz = −7.09 at 56° to its shortest bond (to O) and η = 0.38, with Vzz in 10²¹ V/m².", "No quadrupole coupling is given as a value, since the f shell may be partly filled, and this calculation can't be relied on for which of its orbitals are filled.", "No hyperfine field is given, since at Np it usually comes mostly from the 5f electrons' orbital moment, which needs spin–orbit coupling.", "The remaining notes are on the crystal's structure and ground state.", "The electrons with a U may settle in several states, and this is the lowest that a search found in this cell.", "The ground state's band edges weren't searched for again with spin–orbit coupling, so its gap with that may be too wide."]}, "run_times": {"this_property": ["r²SCAN single point, 2 runs (40 atoms, spin-polarised): 2.1 min (18 k-points) and 2.8 min (54 k-points) on 16 vCPUs (Intel Xeon).", "r²SCAN single point with electric field gradients (40 atoms, 54 k-points, spin-polarised, 800 eV cutoff): 7.8 min on 16 vCPUs (Intel Xeon).", "Together these used 3.4 vCPU-hours."]}}